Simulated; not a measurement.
{"material": "VNi₂ on BP(001)", "family": "metallic compounds on III–V and II–VI semiconductors", "design": {"semiconductor": "BP", "face": "(001)", "contact": "VNi2"}, "name": "VNi₂ on BP(001)", "semiconductor": "BP", "semiconductor_face": "(001)", "contact": "VNi2", "contact_structure": "relaxed from COD 1523674", "contact_space_group": "Immm", "spin": "none, so any magnetic order is left out", "terminating_element": null, "segregated_element": null, "method": "Periodic cells of alternating semiconductor and contact, each with two interfaces and its own orientation of the contact, which takes the strain. The learned potential PET-MAD chose each cell's endings and arrangement. Our DFT code then relaxed all but the semiconductor's middle in r²SCAN (PAW, 480 eV). A barrier joins r²SCAN's Fermi level to the bulk's HSE06 band edges through the electrostatic potential in that middle, with spin–orbit coupling in the valence edge. It and the interface energy are means of the cell's two interfaces. The interface energy is against the bulk semiconductor and the strained contact, whose strain energy is the learned potential's, at the chemical potentials given, which are in the middle of any range that is left free, and against the pure element for any added atoms. That with no reservoir has each cell at the potentials that favour it least, of those that the two crystals allow. A relaxation has settled once its forces are under 0.12 eV/Å and the next step promises under 0.03 eV, or once they are under 0.35 eV/Å and two steps have gained under 0.03 eV.", "check_against_measurements": {"summary": "This method failed its comparison with measurements on such contacts. Against 47 published barriers of cleanly laid contacts on III–V crystals, nearly all pure metals and two on an antimony-covered face, it was 0.30 eV off (root mean square), and 0.19 eV too low on average. The difference between two contacts on one crystal was 0.22 eV off, which is worse than the 0.17 eV of predicting none, though the difference between two semiconductors under one metal did beat that. These compounds, the ordered alloys and interface energies are unchecked. So these values are this method's, and aren't known to be a real contact's.", "properties": {}}, "notes": ["every interface is clean and at 0 K; the search lets the outer 3 to 4 Å of each crystal mix, which for a reactive metal can take up most or all of the contact, as that may be only 11 Å thick", "the search is short and can miss the lowest arrangement, and the barriers have no image lowering or band bending", "the k-mesh is shifted to leave out the zone's centre, so states at a band's very edge aren't sampled; a negative barrier means that the Fermi level lies in the band, and its size is rough", "VASP supplied the band edges' small steps from the k-mesh to the true extrema, and the spin–orbit shift"], "caution": "Some of these results are doubtful; see the notes after them.", "electron_barrier_eV": 1.12, "hole_barrier_eV": 0.82, "hse06_band_gap_eV": 1.95, "interface_energy_J_per_m2": 1.3, "interface_energy_with_no_reservoir_J_per_m2": 1.75, "values_are": "means over the cells", "cells_without_a_result": 0, "barrier_standard_error_eV": 0.07, "barrier_standard_error_is": "from the 0.14 eV by which such a contact's cells usually scatter", "chemical_potentials_against_the_elements_eV": {"B": -0.48, "P": -0.48, "V": -0.34, "Ni": -0.17}, "cells": [{"contact_face": "(103)", "contact_strains_percent": [-4.4, -4.7], "area_angstrom2": 51.3, "formula": "B45Ni42P50V21", "electron_barrier_eV": 1.1, "hole_barrier_eV": 0.85, "interface_energy_J_per_m2": 1.29, "rough_electron_barriers_at_the_semiconductors_upper_and_lower_faces_from_the_field_in_its_middle_eV": [1.3, 0.9], "k_mesh": [4, 4, 1], "largest_force_eV_per_angstrom": 0.042, "relaxation_settled": true, "thickest_mixed_layer_angstrom": 0.0, "contact_atoms": 63, "contact_atoms_over_3.6_angstrom_from_the_semiconductors": 44, "structure_from_the_learned_potential": {"lattice_angstrom": [[3.205, 6.409, 0.0], [-6.409, 3.205, 0.0], [-1.397, -2.311, 35.406]], "species": ["V", "V", "Ni", "Ni", "Ni", "V", "Ni", "Ni", "Ni", "Ni", "V", "Ni", "Ni", "V", "Ni", "V", "Ni", "Ni", "P", "P", "P", "P", "P", "B", "B", "B", "B", "B", "P", "P", "P", "P", "P", "B", "B", "B", "B", "B", "P", "P", "P", "P", "P", "B", "B", "B", "B", "B", "P", "P", "P", "P", "P", "B", "B", "B", "B", "B", "P", "P", "P", "P", "P", "B", "B", "B", "B", "B", "P", "P", "P", "P", "P", "B", "B", "B", "B", "B", "P", "P", "P", "P", "P", "B", "B", "B", "B", "B", "P", "P", "P", "P", "P", "B", "B", "B", "B", "B", "P", "P", "P", "P", "P", "B", "B", "B", "B", "B", "P", "P", "P", "P", "P", "Ni", "V", "Ni", "V", "V", "Ni", "Ni", "Ni", "Ni", "Ni", "V", "Ni", "Ni", "V", "Ni", "V", "Ni", "Ni", "Ni", "Ni", "Ni", "V", "V", "V", "Ni", "Ni", "Ni", "Ni", "Ni", "Ni", "V", "V", "V", "Ni", "Ni", "Ni", "Ni", "Ni", "Ni", "V", "V", "V", "Ni", "Ni", "Ni"], "cartesian_positions_angstrom": [[-3.786, 4.512, -13.979], [-0.842, 5.591, -13.942], [0.399, 2.263, -13.932], [-2.837, 6.797, -13.942], [-1.917, 8.96, -13.903], [2.295, 6.629, -13.841], [1.298, 4.457, -13.863], [0.176, 7.795, -13.851], [-1.65, 3.384, -13.79], [-4.082, 5.916, -12.164], [-3.388, 3.17, -12.135], [0.399, 5.997, -12.1], [-5.614, 4.095, -12.04], [0.083, 3.496, -11.948], [-1.533, 7.576, -11.866], [-3.787, 8.354, -11.88], [-1.52, 1.608, -11.771], [-1.826, 4.967, -11.739], [-4.893, 2.935, -10.285], [-1.646, 3.226, -10.273], [-4.68, 6.624, -10.215], [1.592, 6.493, -10.188], [-1.589, 6.368, -10.125], [0.032, 3.255, -9.143], [-3.247, 3.171, -9.103], [-3.214, 9.58, -9.051], [0.012, 6.414, -9.035], [-3.181, 6.422, -8.998], [0.033, 1.62, -7.995], [-3.23, 4.783, -7.953], [0.01, 4.805, -7.938], [0.001, 8.014, -7.926], [-3.206, 8.015, -7.881], [-1.581, 1.615, -6.829], [-1.607, 4.792, -6.819], [-4.81, 4.81, -6.806], [-1.595, 8.022, -6.781], [1.598, 4.804, -6.78], [-4.808, 3.212, -5.661], [1.602, 3.201, -5.661], [1.605, 6.42, -5.676], [-1.593, 3.203, -5.675], [-1.602, 6.402, -5.673], [0.002, 6.411, -4.537], [-3.199, 3.206, -4.536], [-3.202, 6.407, -4.532], [-0.0, 0.002, -4.532], [0.002, 3.204, -4.532], [-3.205, 1.602, -3.399], [-3.205, 4.807, -3.399], [-3.205, 8.012, -3.399], [0.0, 1.602, -3.399], [0.0, 4.807, -3.399], [1.602, 4.807, -2.266], [-1.602, 1.602, -2.266], [-1.602, 4.807, -2.266], [-1.602, 8.012, -2.266], [-4.807, 4.807, -2.266], [1.602, 6.409, -1.133], [-1.602, 3.205, -1.133], [-1.602, 6.409, -1.133], [-4.807, 3.205, -1.133], [1.602, 3.205, -1.133], [-3.205, 6.409, 0.0], [0.0, 0.0, 0.0], [0.0, 3.205, 0.0], [0.0, 6.409, 0.0], [-3.205, 3.205, 0.0], [-3.205, 8.012, 1.133], [0.0, 1.602, 1.133], [0.0, 4.807, 1.133], [-3.205, 1.602, 1.133], [-3.205, 4.807, 1.133], [-1.602, 4.807, 2.266], [-1.602, 8.012, 2.266], [-4.807, 4.807, 2.266], [1.602, 4.807, 2.266], [-1.602, 1.602, 2.266], [-1.602, 6.409, 3.399], [-4.807, 3.205, 3.399], [1.602, 3.205, 3.399], [1.602, 6.409, 3.399], [-1.602, 3.205, 3.399], [-0.001, 3.203, 4.533], [-0.0, 6.411, 4.536], [-3.204, 3.204, 4.534], [-3.204, 6.408, 4.536], [-0.002, -0.002, 4.537], [-0.004, 4.805, 5.666], [-3.201, 1.606, 5.673], [-3.198, 4.804, 5.67], [-3.202, 8.008, 5.679], [-0.011, 1.6, 5.67], [-4.811, 4.798, 6.778], [1.59, 4.815, 6.8], [-1.589, 8.001, 6.813], [-1.595, 4.798, 6.815], [-1.61, 1.615, 6.823], [1.594, 3.194, 7.898], [-4.804, 3.206, 7.926], [1.588, 6.421, 7.95], [-1.581, 6.386, 7.959], [-1.609, 3.214, 7.989], [-3.219, 6.401, 9.001], [0.003, 0.01, 9.034], [0.032, 3.184, 9.084], [-3.241, 3.224, 9.105], [0.01, 6.401, 9.146], [-3.201, 8.006, 10.104], [-3.345, 4.858, 10.194], [-0.048, 1.569, 10.236], [0.253, 4.748, 10.289], [-0.083, 8.033, 10.318], [1.92, 4.814, 11.82], [-4.804, 5.634, 11.952], [-0.009, 6.249, 11.988], [-1.963, 7.558, 12.016], [-1.622, 1.833, 12.042], [-2.397, 5.112, 12.123], [-6.083, 3.572, 12.173], [-3.748, 3.028, 12.182], [-0.406, 3.852, 12.196], [-3.258, 6.622, 13.876], [1.973, 6.433, 13.944], [-0.059, 2.129, 13.966], [-0.021, 7.72, 13.948], [-4.269, 4.47, 13.957], [-2.068, 3.424, 13.976], [-1.074, 5.612, 14.024], [-2.184, 8.721, 14.057], [0.974, 4.31, 14.075], [-1.568, 7.158, 15.857], [-1.701, 1.704, 15.84], [-4.841, 5.963, 15.877], [-0.571, 3.793, 15.895], [-3.766, 8.1, 15.878], [-3.773, 2.938, 15.815], [-5.967, 3.852, 15.88], [-2.637, 5.026, 15.853], [0.489, 5.956, 15.884], [-1.083, 5.48, 17.744], [2.094, 6.476, 17.746], [-4.31, 4.445, 17.734], [-0.079, 2.212, 17.749], [-3.216, 6.577, 17.728], [-0.001, 7.591, 17.737], [-2.109, 8.698, 17.744], [-2.185, 3.34, 17.715], [1.002, 4.344, 17.76], [-0.696, 3.824, 19.637], [-3.734, 8.085, 19.575], [-3.676, 2.848, 19.573], [-5.863, 3.805, 19.641], [-2.748, 5.07, 19.569], [0.528, 5.864, 19.685], [-1.521, 7.091, 19.618], [-1.633, 1.617, 19.635], [-4.93, 6.014, 19.635]]}, "structure_relaxed_in_r2scan": {"lattice_angstrom": [[3.205, 6.409, 0.0], [-6.409, 3.205, 0.0], [-1.386, -2.364, 35.489]], "species": ["V", "V", "Ni", "Ni", "Ni", "V", "Ni", "Ni", "Ni", "Ni", "V", "Ni", "Ni", "V", "Ni", "V", "Ni", "Ni", "P", "P", "P", "P", "P", "B", "B", "B", "B", "B", "P", "P", "P", "P", "P", "B", "B", "B", "B", "B", "P", "P", "P", "P", "P", "B", "B", "B", "B", "B", "P", "P", "P", "P", "P", "B", "B", "B", "B", "B", "P", "P", "P", "P", "P", "B", "B", "B", "B", "B", "P", "P", "P", "P", "P", "B", "B", "B", "B", "B", "P", "P", "P", "P", "P", "B", "B", "B", "B", "B", "P", "P", "P", "P", "P", "B", "B", "B", "B", "B", "P", "P", "P", "P", "P", "B", "B", "B", "B", "B", "P", "P", "P", "P", "P", "Ni", "V", "Ni", "V", "V", "Ni", "Ni", "Ni", "Ni", "Ni", "V", "Ni", "Ni", "V", "Ni", "V", "Ni", "Ni", "Ni", "Ni", "Ni", "V", "V", "V", "Ni", "Ni", "Ni", "Ni", "Ni", "Ni", "V", "V", "V", "Ni", "Ni", "Ni", "Ni", "Ni", "Ni", "V", "V", "V", "Ni", "Ni", "Ni"], "cartesian_positions_angstrom": [[-3.752, 4.548, -13.984], [-0.883, 5.664, -13.956], [0.409, 2.236, -13.951], [-2.902, 6.866, -13.966], [-1.902, 9.001, -13.934], [2.273, 6.63, -13.847], [1.203, 4.465, -13.901], [0.172, 7.84, -13.867], [-1.599, 3.416, -13.773], [-4.085, 5.959, -12.172], [-3.374, 3.196, -12.127], [0.399, 5.996, -12.124], [-5.598, 4.109, -12.037], [0.074, 3.493, -11.964], [-1.527, 7.571, -11.891], [-3.798, 8.393, -11.904], [-1.533, 1.578, -11.753], [-1.83, 4.976, -11.717], [-4.906, 2.916, -10.289], [-1.645, 3.214, -10.262], [-4.661, 6.643, -10.202], [1.567, 6.475, -10.167], [-1.586, 6.398, -10.125], [0.032, 3.256, -9.156], [-3.25, 3.166, -9.119], [-3.22, 9.563, -9.063], [-0.0, 6.41, -9.019], [-3.173, 6.421, -8.993], [0.032, 1.616, -8.001], [-3.227, 4.778, -7.954], [0.003, 4.8, -7.93], [-0.001, 8.014, -7.922], [-3.208, 8.012, -7.872], [-1.58, 1.61, -6.829], [-1.61, 4.786, -6.815], [-4.812, 4.807, -6.812], [-1.596, 8.02, -6.775], [1.594, 4.798, -6.776], [-4.809, 3.212, -5.66], [1.599, 3.197, -5.661], [1.605, 6.415, -5.673], [-1.594, 3.198, -5.672], [-1.604, 6.4, -5.672], [0.0, 6.41, -4.537], [-3.201, 3.206, -4.535], [-3.204, 6.405, -4.533], [-0.002, 0.002, -4.531], [-0.0, 3.201, -4.53], [-3.205, 1.602, -3.399], [-3.205, 4.807, -3.399], [-3.205, 8.012, -3.399], [0.0, 1.602, -3.399], [0.0, 4.807, -3.399], [1.602, 4.807, -2.266], [-1.602, 1.602, -2.266], [-1.602, 4.807, -2.266], [-1.602, 8.012, -2.266], [-4.807, 4.807, -2.266], [1.602, 6.409, -1.133], [-1.602, 3.205, -1.133], [-1.602, 6.409, -1.133], [-4.807, 3.205, -1.133], [1.602, 3.205, -1.133], [-3.205, 6.409, 0.0], [0.0, 0.0, 0.0], [0.0, 3.205, 0.0], [0.0, 6.409, 0.0], [-3.205, 3.205, 0.0], [-3.205, 8.012, 1.133], [0.0, 1.602, 1.133], [0.0, 4.807, 1.133], [-3.205, 1.602, 1.133], [-3.205, 4.807, 1.133], [-1.602, 4.807, 2.266], [-1.602, 8.012, 2.266], [-4.807, 4.807, 2.266], [1.602, 4.807, 2.266], [-1.602, 1.602, 2.266], [-1.602, 6.409, 3.399], [-4.807, 3.205, 3.399], [1.602, 3.205, 3.399], [1.602, 6.409, 3.399], [-1.602, 3.205, 3.399], [-0.002, 3.203, 4.529], [-0.001, 6.411, 4.533], [-3.203, 3.204, 4.53], [-3.203, 6.408, 4.534], [-0.002, -0.003, 4.533], [-0.004, 4.804, 5.661], [-3.201, 1.608, 5.669], [-3.199, 4.803, 5.664], [-3.203, 8.009, 5.673], [-0.009, 1.6, 5.663], [-4.812, 4.8, 6.774], [1.588, 4.814, 6.792], [-1.589, 8.004, 6.805], [-1.596, 4.796, 6.806], [-1.607, 1.616, 6.817], [1.595, 3.195, 7.89], [-4.806, 3.209, 7.919], [1.593, 6.42, 7.939], [-1.578, 6.386, 7.937], [-1.607, 3.215, 7.982], [-3.211, 6.403, 8.985], [-0.0, 0.01, 9.034], [0.034, 3.191, 9.095], [-3.24, 3.227, 9.102], [0.008, 6.391, 9.124], [-3.187, 7.997, 10.087], [-3.351, 4.87, 10.181], [-0.07, 1.572, 10.224], [0.258, 4.763, 10.271], [-0.089, 8.024, 10.291], [1.918, 4.828, 11.791], [-4.759, 5.647, 11.948], [0.014, 6.226, 12.014], [-1.924, 7.579, 11.988], [-1.635, 1.813, 12.019], [-2.403, 5.12, 12.118], [-6.064, 3.61, 12.187], [-3.742, 3.067, 12.188], [-0.436, 3.845, 12.167], [-3.22, 6.651, 13.894], [1.993, 6.417, 13.958], [-0.093, 2.133, 13.986], [-0.012, 7.721, 13.925], [-4.274, 4.509, 13.944], [-2.079, 3.434, 13.991], [-1.056, 5.596, 14.019], [-2.176, 8.748, 14.055], [0.977, 4.295, 14.045], [-1.538, 7.174, 15.856], [-1.722, 1.706, 15.841], [-4.86, 5.954, 15.873], [-0.57, 3.797, 15.913], [-3.766, 8.068, 15.908], [-3.776, 2.964, 15.818], [-5.995, 3.852, 15.907], [-2.625, 5.048, 15.872], [0.506, 5.933, 15.916], [-1.054, 5.475, 17.78], [2.075, 6.437, 17.791], [-4.329, 4.483, 17.743], [-0.119, 2.196, 17.795], [-3.187, 6.587, 17.74], [0.003, 7.6, 17.765], [-2.09, 8.723, 17.768], [-2.21, 3.36, 17.734], [0.998, 4.296, 17.806], [-0.717, 3.806, 19.687], [-3.702, 8.052, 19.615], [-3.684, 2.895, 19.608], [-5.883, 3.809, 19.689], [-2.742, 5.096, 19.604], [0.536, 5.822, 19.736], [-1.467, 7.104, 19.685], [-1.682, 1.591, 19.686], [-4.946, 6.008, 19.693]]}}, {"contact_face": "(001)", "contact_strains_percent": [1.4, -4.5], "area_angstrom2": 51.3, "formula": "B45Ni44P51V24", "electron_barrier_eV": 1.2, "hole_barrier_eV": 0.75, "interface_energy_J_per_m2": 1.33, "k_mesh": [4, 4, 1], "largest_force_eV_per_angstrom": 0.069, "relaxation_settled": true, "thickest_mixed_layer_angstrom": 1.9, "contact_atoms": 68, "contact_atoms_over_3.6_angstrom_from_the_semiconductors": 40, "structure_from_the_learned_potential": {"lattice_angstrom": [[3.205, 6.409, 0.0], [-6.409, 3.205, 0.0], [-0.423, -3.775, 36.785]], "species": ["Ni", "Ni", "Ni", "Ni", "Ni", "Ni", "P", "V", "V", "V", "V", "V", "Ni", "V", "Ni", "Ni", "Ni", "P", "P", "P", "P", "P", "B", "B", "B", "B", "B", "P", "P", "P", "P", "P", "B", "B", "B", "B", "B", "P", "P", "P", "P", "P", "B", "B", "B", "B", "B", "P", "P", "P", "P", "P", "B", "B", "B", "B", "B", "P", "P", "P", "P", "P", "B", "B", "B", "B", "B", "P", "P", "P", "P", "P", "B", "B", "B", "B", "B", "P", "P", "P", "P", "P", "B", "B", "B", "B", "B", "P", "P", "P", "P", "P", "B", "B", "B", "B", "B", "P", "P", "P", "P", "P", "B", "B", "B", "B", "B", "P", "P", "P", "P", "P", "Ni", "Ni", "Ni", "Ni", "V", "V", "V", "V", "V", "V", "Ni", "Ni", "Ni", "Ni", "Ni", "Ni", "Ni", "Ni", "Ni", "Ni", "Ni", "Ni", "V", "V", "V", "V", "V", "V", "Ni", "Ni", "Ni", "Ni", "Ni", "Ni", "Ni", "Ni", "Ni", "Ni", "Ni", "Ni", "V", "V", "V", "V", "V", "V", "Ni", "Ni", "Ni", "Ni", "Ni", "Ni"], "cartesian_positions_angstrom": [[-1.962, 6.968, -14.169], [2.297, 4.865, -14.119], [0.673, 1.654, -14.092], [0.163, 5.864, -14.09], [-3.586, 3.809, -14.038], [-1.458, 2.734, -13.932], [-0.193, 7.908, -13.328], [-2.326, 9.146, -13.025], [0.572, 3.69, -12.857], [-3.6, 5.94, -12.843], [1.899, 7.011, -12.761], [-1.544, 4.873, -12.489], [-5.082, 4.627, -11.708], [-3.03, 3.045, -11.697], [-1.681, 7.4, -11.682], [2.191, 4.896, -11.617], [-0.757, 2.333, -11.24], [-4.798, 6.39, -10.34], [-4.923, 2.929, -10.333], [1.643, 6.597, -10.296], [-1.57, 6.077, -10.053], [-1.621, 3.824, -10.032], [-3.264, 3.236, -9.107], [0.057, 3.258, -9.092], [3.18, 6.393, -9.09], [0.071, 6.406, -9.062], [-3.249, 6.344, -9.054], [-3.188, 1.62, -7.979], [0.012, 1.617, -7.974], [-3.219, 7.992, -7.956], [-3.294, 4.794, -7.904], [0.083, 4.824, -7.9], [-1.599, 8.019, -6.833], [-1.592, 1.61, -6.829], [-1.602, 4.802, -6.829], [-4.846, 4.81, -6.765], [1.637, 4.799, -6.761], [-4.821, 3.196, -5.667], [1.604, 3.203, -5.642], [1.612, 6.419, -5.67], [-1.597, 3.207, -5.681], [-1.599, 6.411, -5.691], [0.001, 6.411, -4.542], [-3.205, 3.204, -4.542], [-3.195, 6.407, -4.532], [-0.001, 0.0, -4.527], [-0.004, 3.207, -4.528], [-3.205, 1.602, -3.399], [-3.205, 4.807, -3.399], [-3.205, 8.012, -3.399], [0.0, 1.602, -3.399], [0.0, 4.807, -3.399], [1.602, 4.807, -2.266], [-1.602, 1.602, -2.266], [-1.602, 4.807, -2.266], [-1.602, 8.012, -2.266], [-4.807, 4.807, -2.266], [1.602, 6.409, -1.133], [-1.602, 3.205, -1.133], [-1.602, 6.409, -1.133], [-4.807, 3.205, -1.133], [1.602, 3.205, -1.133], [-3.205, 6.409, 0.0], [0.0, 0.0, 0.0], [0.0, 3.205, 0.0], [0.0, 6.409, 0.0], [-3.205, 3.205, 0.0], [-3.205, 8.012, 1.133], [0.0, 1.602, 1.133], [0.0, 4.807, 1.133], [-3.205, 1.602, 1.133], [-3.205, 4.807, 1.133], [-1.602, 4.807, 2.266], [-1.602, 8.012, 2.266], [-4.807, 4.807, 2.266], [1.602, 4.807, 2.266], [-1.602, 1.602, 2.266], [-1.602, 6.409, 3.399], [-4.807, 3.205, 3.399], [1.602, 3.205, 3.399], [1.602, 6.409, 3.399], [-1.602, 3.205, 3.399], [0.001, 3.206, 4.535], [0.001, 6.411, 4.536], [-3.206, 3.203, 4.535], [-3.206, 6.407, 4.535], [-0.0, -0.0, 4.533], [0.0, 4.811, 5.672], [-3.206, 1.602, 5.676], [-3.208, 4.802, 5.672], [-3.204, 8.01, 5.667], [-0.002, 1.602, 5.667], [-1.604, 4.806, 6.802], [-4.815, 4.8, 6.805], [-1.598, 1.605, 6.806], [1.608, 4.813, 6.804], [-1.61, 8.007, 6.807], [1.601, 3.204, 7.926], [-1.612, 6.401, 7.94], [-1.597, 3.209, 7.941], [1.61, 6.418, 7.948], [-4.819, 3.194, 7.948], [-0.006, 6.408, 9.047], [-3.204, 3.203, 9.049], [0.006, 3.21, 9.082], [-3.214, 6.4, 9.083], [-0.002, -0.001, 9.126], [-0.008, 8.008, 10.166], [-0.012, 4.841, 10.248], [-3.204, 4.768, 10.252], [-3.225, 7.998, 10.281], [0.013, 1.612, 10.283], [1.599, 3.209, 10.872], [-1.532, 8.622, 11.536], [-1.686, 1.01, 11.539], [-1.606, 4.815, 11.674], [1.22, 5.171, 12.442], [-4.44, 4.456, 12.444], [-0.12, 2.323, 12.684], [-3.096, 7.306, 12.683], [-0.65, 6.618, 12.726], [-2.565, 3.013, 12.729], [-0.007, 0.006, 13.548], [-2.656, 5.321, 13.884], [-0.562, 4.311, 13.886], [-4.346, 2.168, 13.965], [-2.076, 1.053, 13.965], [1.596, 3.213, 13.996], [1.341, 5.343, 15.089], [-0.267, 2.149, 15.14], [-0.796, 6.447, 15.147], [-2.422, 3.185, 15.147], [-2.951, 7.483, 15.14], [-4.56, 4.288, 15.086], [-0.534, 4.29, 16.389], [-2.137, 1.064, 16.438], [-2.681, 5.338, 16.389], [-4.284, 2.155, 16.438], [1.596, 3.212, 16.445], [-0.005, 0.007, 16.311], [1.339, 5.353, 17.662], [-0.273, 2.137, 17.669], [-0.81, 6.416, 17.667], [-2.404, 3.214, 17.664], [-2.942, 7.49, 17.665], [-4.551, 4.278, 17.659], [-0.531, 4.283, 18.881], [-2.141, 1.07, 18.91], [-2.678, 5.347, 18.885], [-4.28, 2.147, 18.911], [1.596, 3.215, 18.923], [-0.004, 0.005, 18.887], [-2.418, 3.19, 20.134], [-0.798, 6.436, 20.142], [-4.552, 4.282, 20.171], [-2.942, 7.485, 20.164], [-0.272, 2.119, 20.163], [1.354, 5.362, 20.181], [-0.522, 4.291, 21.328], [-2.147, 1.05, 21.483], [-2.662, 5.36, 21.383], [-4.278, 2.137, 21.468], [1.614, 3.231, 21.467], [-0.022, -0.008, 21.468]]}, "structure_relaxed_in_r2scan": {"lattice_angstrom": [[3.205, 6.409, 0.0], [-6.409, 3.205, 0.0], [-0.324, -3.767, 36.808]], "species": ["Ni", "Ni", "Ni", "Ni", "Ni", "Ni", "P", "V", "V", "V", "V", "V", "Ni", "V", "Ni", "Ni", "Ni", "P", "P", "P", "P", "P", "B", "B", "B", "B", "B", "P", "P", "P", "P", "P", "B", "B", "B", "B", "B", "P", "P", "P", "P", "P", "B", "B", "B", "B", "B", "P", "P", "P", "P", "P", "B", "B", "B", "B", "B", "P", "P", "P", "P", "P", "B", "B", "B", "B", "B", "P", "P", "P", "P", "P", "B", "B", "B", "B", "B", "P", "P", "P", "P", "P", "B", "B", "B", "B", "B", "P", "P", "P", "P", "P", "B", "B", "B", "B", "B", "P", "P", "P", "P", "P", "B", "B", "B", "B", "B", "P", "P", "P", "P", "P", "Ni", "Ni", "Ni", "Ni", "V", "V", "V", "V", "V", "V", "Ni", "Ni", "Ni", "Ni", "Ni", "Ni", "Ni", "Ni", "Ni", "Ni", "Ni", "Ni", "V", "V", "V", "V", "V", "V", "Ni", "Ni", "Ni", "Ni", "Ni", "Ni", "Ni", "Ni", "Ni", "Ni", "Ni", "Ni", "V", "V", "V", "V", "V", "V", "Ni", "Ni", "Ni", "Ni", "Ni", "Ni"], "cartesian_positions_angstrom": [[-2.03, 6.974, -14.179], [2.188, 4.827, -14.141], [0.606, 1.656, -14.125], [0.069, 5.848, -14.129], [-3.719, 3.801, -14.077], [-1.554, 2.733, -13.924], [-0.28, 7.936, -13.275], [-2.47, 9.152, -12.996], [0.455, 3.638, -12.853], [-3.64, 5.921, -12.878], [1.81, 6.925, -12.818], [-1.565, 4.927, -12.427], [-5.182, 4.674, -11.717], [-3.141, 3.194, -11.705], [-1.792, 7.41, -11.675], [2.071, 4.851, -11.654], [-1.006, 2.216, -11.379], [-4.821, 6.382, -10.31], [-4.994, 2.931, -10.342], [1.638, 6.563, -10.285], [-1.582, 6.06, -10.05], [-1.604, 3.772, -10.027], [-3.28, 3.243, -9.13], [0.054, 3.262, -9.064], [3.16, 6.393, -9.069], [0.065, 6.398, -9.072], [-3.26, 6.341, -9.058], [-3.204, 1.617, -7.99], [-0.0, 1.615, -7.958], [-3.23, 7.983, -7.949], [-3.297, 4.792, -7.905], [0.074, 4.829, -7.888], [-1.609, 8.014, -6.835], [-1.611, 1.61, -6.829], [-1.611, 4.801, -6.823], [-4.851, 4.811, -6.766], [1.627, 4.798, -6.75], [-4.824, 3.196, -5.67], [1.6, 3.2, -5.638], [1.61, 6.421, -5.666], [-1.604, 3.204, -5.679], [-1.606, 6.409, -5.688], [-0.004, 6.41, -4.542], [-3.212, 3.204, -4.541], [-3.201, 6.408, -4.529], [-0.003, 0.0, -4.526], [-0.01, 3.206, -4.527], [-3.205, 1.602, -3.399], [-3.205, 4.807, -3.399], [-3.205, 8.012, -3.399], [0.0, 1.602, -3.399], [0.0, 4.807, -3.399], [1.602, 4.807, -2.266], [-1.602, 1.602, -2.266], [-1.602, 4.807, -2.266], [-1.602, 8.012, -2.266], [-4.807, 4.807, -2.266], [1.602, 6.409, -1.133], [-1.602, 3.205, -1.133], [-1.602, 6.409, -1.133], [-4.807, 3.205, -1.133], [1.602, 3.205, -1.133], [-3.205, 6.409, 0.0], [0.0, 0.0, 0.0], [0.0, 3.205, 0.0], [0.0, 6.409, 0.0], [-3.205, 3.205, 0.0], [-3.205, 8.012, 1.133], [0.0, 1.602, 1.133], [0.0, 4.807, 1.133], [-3.205, 1.602, 1.133], [-3.205, 4.807, 1.133], [-1.602, 4.807, 2.266], [-1.602, 8.012, 2.266], [-4.807, 4.807, 2.266], [1.602, 4.807, 2.266], [-1.602, 1.602, 2.266], [-1.602, 6.409, 3.399], [-4.807, 3.205, 3.399], [1.602, 3.205, 3.399], [1.602, 6.409, 3.399], [-1.602, 3.205, 3.399], [0.002, 3.206, 4.535], [0.001, 6.412, 4.533], [-3.206, 3.203, 4.533], [-3.207, 6.408, 4.535], [-0.0, -0.001, 4.531], [0.003, 4.813, 5.667], [-3.204, 1.603, 5.672], [-3.206, 4.802, 5.668], [-3.207, 8.014, 5.666], [0.002, 1.599, 5.666], [-1.602, 4.807, 6.792], [-4.81, 4.796, 6.806], [-1.594, 1.604, 6.802], [1.605, 4.817, 6.807], [-1.61, 8.01, 6.802], [1.603, 3.204, 7.922], [-1.609, 6.402, 7.925], [-1.595, 3.212, 7.926], [1.605, 6.424, 7.954], [-4.809, 3.19, 7.954], [-0.02, 6.413, 9.053], [-3.184, 3.201, 9.054], [0.0, 3.21, 9.083], [-3.204, 6.403, 9.083], [0.0, 0.0, 9.132], [-0.0, 8.011, 10.191], [-0.009, 4.859, 10.238], [-3.196, 4.755, 10.241], [-3.213, 7.993, 10.277], [0.008, 1.62, 10.28], [1.6, 3.206, 10.789], [-1.548, 8.616, 11.554], [-1.66, 1.005, 11.56], [-1.6, 4.809, 11.682], [1.187, 5.13, 12.402], [-4.402, 4.491, 12.403], [-0.08, 2.362, 12.674], [-3.132, 7.26, 12.67], [-0.634, 6.612, 12.757], [-2.576, 3.013, 12.757], [-0.006, 0.004, 13.45], [-2.651, 5.318, 13.908], [-0.564, 4.309, 13.914], [-4.359, 2.165, 13.961], [-2.059, 1.052, 13.967], [1.596, 3.212, 14.036], [1.346, 5.341, 15.087], [-0.27, 2.145, 15.146], [-0.788, 6.468, 15.161], [-2.428, 3.159, 15.159], [-2.948, 7.486, 15.135], [-4.566, 4.286, 15.076], [-0.538, 4.291, 16.396], [-2.139, 1.061, 16.466], [-2.679, 5.34, 16.383], [-4.29, 2.16, 16.453], [1.596, 3.211, 16.458], [-0.008, 0.009, 16.319], [1.338, 5.35, 17.669], [-0.276, 2.141, 17.676], [-0.815, 6.405, 17.68], [-2.402, 3.222, 17.675], [-2.944, 7.487, 17.661], [-4.559, 4.28, 17.651], [-0.533, 4.284, 18.909], [-2.142, 1.069, 18.937], [-2.684, 5.34, 18.891], [-4.275, 2.147, 18.914], [1.6, 3.215, 18.941], [-0.003, 0.005, 18.888], [-2.411, 3.195, 20.145], [-0.804, 6.43, 20.149], [-4.554, 4.275, 20.166], [-2.937, 7.488, 20.165], [-0.278, 2.12, 20.18], [1.352, 5.361, 20.192], [-0.506, 4.295, 21.368], [-2.152, 1.043, 21.504], [-2.665, 5.344, 21.396], [-4.259, 2.139, 21.456], [1.628, 3.232, 21.477], [-0.032, -0.01, 21.467]]}}, {"contact_face": "(013)", "contact_strains_percent": [0.7, -5.9], "area_angstrom2": 61.6, "formula": "B54Ni55P61V27", "electron_barrier_eV": 1.07, "hole_barrier_eV": 0.88, "interface_energy_J_per_m2": 1.23, "rough_electron_barriers_at_the_semiconductors_upper_and_lower_faces_from_the_field_in_its_middle_eV": [0.97, 1.17], "k_mesh": [4, 4, 1], "largest_force_eV_per_angstrom": 0.079, "relaxation_settled": true, "thickest_mixed_layer_angstrom": 0.8, "contact_atoms": 82, "contact_atoms_over_3.6_angstrom_from_the_semiconductors": 55, "structure_from_the_learned_potential": {"lattice_angstrom": [[3.205, 6.409, 0.0], [-6.409, 6.409, 0.0], [0.526, 0.485, 36.547]], "species": ["Ni", "Ni", "Ni", "V", "Ni", "Ni", "V", "Ni", "V", "Ni", "Ni", "V", "V", "V", "Ni", "V", "V", "Ni", "Ni", "Ni", "Ni", "Ni", "Ni", "Ni", "P", "P", "P", "P", "P", "P", "B", "B", "B", "B", "B", "B", "P", "P", "P", "P", "P", "P", "B", "B", "B", "B", "B", "B", "P", "P", "P", "P", "P", "P", "B", "B", "B", "B", "B", "B", "P", "P", "P", "P", "P", "P", "B", "B", "B", "B", "B", "B", "P", "P", "P", "P", "P", "P", "B", "B", "B", "B", "B", "B", "P", "P", "P", "P", "P", "P", "B", "B", "B", "B", "B", "B", "P", "P", "P", "P", "P", "P", "B", "B", "B", "B", "B", "B", "P", "P", "P", "P", "P", "P", "B", "B", "B", "B", "B", "B", "P", "P", "P", "P", "P", "P", "B", "B", "B", "B", "B", "B", "P", "P", "P", "P", "P", "P", "Ni", "Ni", "Ni", "V", "V", "Ni", "Ni", "V", "Ni", "Ni", "P", "V", "Ni", "Ni", "V", "Ni", "Ni", "Ni", "Ni", "V", "Ni", "V", "Ni", "Ni", "Ni", "Ni", "Ni", "V", "V", "V", "V", "Ni", "Ni", "Ni", "Ni", "Ni", "Ni", "Ni", "Ni", "V", "V", "V", "V", "Ni", "Ni", "Ni", "Ni", "Ni", "Ni", "Ni", "Ni", "V", "V", "V", "V", "Ni", "Ni", "Ni", "Ni"], "cartesian_positions_angstrom": [[-0.029, 3.017, -14.306], [-1.377, 5.168, -14.256], [-4.035, 9.428, -14.23], [-5.095, 7.281, -14.254], [-2.436, 3.0, -14.202], [1.004, 5.179, -14.222], [2.078, 7.293, -14.232], [-3.772, 5.154, -14.174], [-2.689, 7.301, -14.185], [-1.635, 9.425, -14.132], [-2.983, 11.572, -14.161], [-0.317, 7.296, -14.111], [-1.174, 3.833, -12.306], [1.172, 3.788, -12.28], [0.133, 1.628, -12.239], [-3.586, 3.798, -12.186], [-2.839, 10.204, -12.166], [-2.534, 5.897, -12.157], [2.23, 5.886, -12.152], [-4.958, 5.901, -12.142], [-3.922, 8.048, -12.105], [-0.146, 5.923, -12.006], [1.005, 8.067, -11.918], [-1.497, 8.055, -11.886], [-1.602, 6.563, -10.274], [1.585, 6.641, -10.257], [-4.793, 6.806, -10.199], [-1.589, 9.454, -10.188], [-1.625, 3.008, -10.18], [-4.78, 9.207, -10.167], [-0.004, 6.427, -9.119], [-0.01, 0.089, -9.093], [-3.196, 6.471, -9.087], [-3.194, 9.572, -9.054], [-0.003, 3.12, -9.048], [0.002, 9.594, -9.047], [-3.206, 11.239, -8.016], [0.009, 4.798, -8.013], [-3.208, 4.829, -7.989], [-0.006, 7.997, -7.904], [-3.174, 8.01, -7.874], [-0.014, 1.594, -7.859], [1.605, 4.813, -6.846], [-1.598, 4.809, -6.844], [-4.81, 4.819, -6.84], [-4.798, 8.007, -6.77], [1.588, 8.004, -6.764], [-1.588, 8.006, -6.76], [-1.607, 3.216, -5.674], [-1.595, 6.393, -5.666], [-1.599, 9.63, -5.674], [-4.805, 6.4, -5.665], [1.606, 3.218, -5.677], [1.598, 6.394, -5.666], [3.204, 6.403, -4.533], [0.0, 3.212, -4.539], [0.002, 6.4, -4.528], [0.0, 9.625, -4.533], [-3.202, 6.401, -4.533], [-3.203, 9.622, -4.536], [0.0, 1.602, -3.399], [0.0, 4.807, -3.399], [0.0, 8.012, -3.399], [-3.205, 4.807, -3.399], [-3.205, 8.012, -3.399], [-3.205, 11.216, -3.399], [-1.602, 11.216, -2.266], [-4.807, 8.012, -2.266], [1.602, 4.807, -2.266], [1.602, 8.012, -2.266], [-1.602, 4.807, -2.266], [-1.602, 8.012, -2.266], [-4.807, 6.409, -1.133], [1.602, 3.205, -1.133], [1.602, 6.409, -1.133], [-1.602, 3.205, -1.133], [-1.602, 6.409, -1.133], [-1.602, 9.614, -1.133], [0.0, 9.614, 0.0], [-3.205, 6.409, 0.0], [-3.205, 9.614, 0.0], [3.205, 6.409, 0.0], [0.0, 3.205, 0.0], [0.0, 6.409, 0.0], [-3.205, 4.807, 1.133], [-3.205, 8.012, 1.133], [-3.205, 11.216, 1.133], [0.0, 1.602, 1.133], [0.0, 4.807, 1.133], [0.0, 8.012, 1.133], [1.602, 8.012, 2.266], [-1.602, 4.807, 2.266], [-1.602, 8.012, 2.266], [-1.602, 11.216, 2.266], [-4.807, 8.012, 2.266], [1.602, 4.807, 2.266], [-1.602, 3.205, 3.399], [-1.602, 6.409, 3.399], [-1.602, 9.614, 3.399], [-4.807, 6.409, 3.399], [1.602, 3.205, 3.399], [1.602, 6.409, 3.399], [3.202, 6.415, 4.534], [-0.001, 3.21, 4.54], [0.005, 6.402, 4.529], [-0.0, 9.611, 4.542], [-3.208, 6.405, 4.524], [-3.203, 9.62, 4.536], [-0.005, 1.605, 5.672], [0.004, 4.814, 5.681], [0.008, 7.991, 5.664], [-3.206, 4.816, 5.674], [-3.211, 8.001, 5.65], [-3.212, 11.231, 5.676], [-1.608, 7.966, 6.763], [-4.806, 8.036, 6.79], [-4.815, 4.831, 6.806], [-1.6, 4.807, 6.811], [1.603, 7.998, 6.821], [1.604, 4.821, 6.832], [-1.612, 9.567, 7.833], [-1.601, 3.203, 7.931], [-4.813, 6.479, 7.956], [-4.801, 9.618, 7.948], [-1.614, 6.392, 7.972], [1.614, 6.412, 8.003], [-0.042, 9.609, 8.964], [-3.161, 9.589, 9.009], [-0.003, 3.188, 9.074], [-0.008, 6.407, 9.113], [-3.215, 6.439, 9.112], [0.013, 0.05, 9.153], [-3.647, 4.754, 10.072], [-2.748, 11.164, 10.085], [-0.049, 8.076, 10.164], [0.005, 4.748, 10.223], [-3.158, 8.081, 10.297], [-0.0, 1.697, 10.39], [-1.487, 8.243, 11.766], [-1.83, 1.951, 11.759], [-4.708, 8.064, 11.837], [2.63, 6.229, 11.841], [-2.619, 6.2, 11.917], [1.239, 4.177, 11.963], [-1.216, 4.291, 11.962], [0.071, 6.353, 11.997], [-2.844, 10.287, 12.129], [-3.579, 3.981, 12.146], [-4.827, 5.929, 12.513], [-0.844, 2.746, 13.979], [1.29, 6.992, 13.934], [-1.187, 6.928, 13.946], [-0.056, 9.019, 14.036], [0.144, 4.887, 14.026], [-3.857, 11.299, 14.048], [-5.953, 7.036, 14.042], [-2.278, 4.817, 14.066], [-2.476, 9.015, 14.093], [-3.576, 6.938, 14.08], [-4.851, 9.202, 14.109], [-4.672, 4.728, 14.235], [-4.753, 7.72, 16.119], [-2.354, 7.667, 16.116], [-0.755, 1.315, 16.073], [0.046, 7.674, 16.069], [1.379, 5.588, 16.108], [-2.632, 12.008, 16.189], [-1.038, 5.551, 16.111], [-3.438, 5.544, 16.192], [-1.269, 9.785, 16.189], [-2.078, 3.407, 16.108], [-3.662, 9.856, 16.14], [0.326, 3.444, 16.117], [1.535, 4.172, 18.166], [-2.47, 10.582, 18.212], [-0.878, 4.163, 18.167], [-3.275, 4.157, 18.213], [-1.952, 2.024, 18.179], [0.462, 2.034, 18.181], [-1.13, 8.42, 18.214], [-3.521, 8.438, 18.195], [-4.609, 6.309, 18.24], [-2.202, 6.288, 18.218], [2.591, 6.313, 18.213], [0.194, 6.295, 18.186], [1.392, 7.051, 20.266], [-5.809, 7.038, 20.267], [-0.993, 7.044, 20.267], [-3.39, 7.03, 20.27], [-2.054, 4.888, 20.267], [0.35, 4.9, 20.222], [-4.466, 4.891, 20.299], [-3.667, 11.311, 20.27], [-4.714, 9.16, 20.242], [-2.314, 9.165, 20.296], [-0.723, 2.756, 20.25], [0.079, 9.166, 20.317]]}, "structure_relaxed_in_r2scan": {"lattice_angstrom": [[3.205, 6.409, 0.0], [-6.409, 6.409, 0.0], [0.584, 0.489, 36.598]], "species": ["Ni", "Ni", "Ni", "V", "Ni", "Ni", "V", "Ni", "V", "Ni", "Ni", "V", "V", "V", "Ni", "V", "V", "Ni", "Ni", "Ni", "Ni", "Ni", "Ni", "Ni", "P", "P", "P", "P", "P", "P", "B", "B", "B", "B", "B", "B", "P", "P", "P", "P", "P", "P", "B", "B", "B", "B", "B", "B", "P", "P", "P", "P", "P", "P", "B", "B", "B", "B", "B", "B", "P", "P", "P", "P", "P", "P", "B", "B", "B", "B", "B", "B", "P", "P", "P", "P", "P", "P", "B", "B", "B", "B", "B", "B", "P", "P", "P", "P", "P", "P", "B", "B", "B", "B", "B", "B", "P", "P", "P", "P", "P", "P", "B", "B", "B", "B", "B", "B", "P", "P", "P", "P", "P", "P", "B", "B", "B", "B", "B", "B", "P", "P", "P", "P", "P", "P", "B", "B", "B", "B", "B", "B", "P", "P", "P", "P", "P", "P", "Ni", "Ni", "Ni", "V", "V", "Ni", "Ni", "V", "Ni", "Ni", "P", "V", "Ni", "Ni", "V", "Ni", "Ni", "Ni", "Ni", "V", "Ni", "V", "Ni", "Ni", "Ni", "Ni", "Ni", "V", "V", "V", "V", "Ni", "Ni", "Ni", "Ni", "Ni", "Ni", "Ni", "Ni", "V", "V", "V", "V", "Ni", "Ni", "Ni", "Ni", "Ni", "Ni", "Ni", "Ni", "V", "V", "V", "V", "Ni", "Ni", "Ni", "Ni"], "cartesian_positions_angstrom": [[-0.045, 3.033, -14.343], [-1.368, 5.176, -14.297], [-4.052, 9.423, -14.242], [-5.129, 7.279, -14.256], [-2.441, 3.011, -14.206], [0.993, 5.181, -14.268], [2.079, 7.297, -14.246], [-3.762, 5.143, -14.184], [-2.719, 7.305, -14.2], [-1.649, 9.421, -14.124], [-2.991, 11.552, -14.167], [-0.318, 7.319, -14.125], [-1.168, 3.864, -12.32], [1.173, 3.833, -12.308], [0.138, 1.675, -12.269], [-3.601, 3.806, -12.152], [-2.84, 10.225, -12.108], [-2.508, 5.926, -12.198], [2.232, 5.92, -12.189], [-4.942, 5.918, -12.168], [-3.926, 8.068, -12.076], [-0.135, 5.982, -12.12], [1.029, 8.082, -11.856], [-1.493, 8.066, -11.855], [-1.604, 6.51, -10.274], [1.586, 6.56, -10.256], [-4.789, 6.759, -10.203], [-1.585, 9.463, -10.162], [-1.622, 3.063, -10.184], [-4.788, 9.255, -10.181], [-0.006, 6.4, -9.115], [-0.012, 0.082, -9.094], [-3.19, 6.456, -9.086], [-3.2, 9.575, -9.055], [-0.01, 3.12, -9.046], [0.009, 9.599, -9.039], [-3.204, 11.237, -7.996], [0.005, 4.787, -7.984], [-3.209, 4.826, -7.965], [-0.001, 7.987, -7.912], [-3.18, 8.004, -7.884], [-0.012, 1.59, -7.863], [1.605, 4.809, -6.836], [-1.599, 4.805, -6.828], [-4.811, 4.816, -6.828], [-4.799, 8.007, -6.77], [1.59, 8.001, -6.766], [-1.589, 8.004, -6.769], [-1.608, 3.211, -5.668], [-1.595, 6.395, -5.663], [-1.599, 9.624, -5.67], [-4.807, 6.401, -5.662], [1.607, 3.214, -5.672], [1.597, 6.394, -5.664], [3.203, 6.404, -4.531], [0.0, 3.211, -4.537], [0.001, 6.4, -4.528], [-0.0, 9.622, -4.531], [-3.202, 6.401, -4.532], [-3.203, 9.619, -4.535], [0.0, 1.602, -3.399], [0.0, 4.807, -3.399], [0.0, 8.012, -3.399], [-3.205, 4.807, -3.399], [-3.205, 8.012, -3.399], [-3.205, 11.216, -3.399], [-1.602, 11.216, -2.266], [-4.807, 8.012, -2.266], [1.602, 4.807, -2.266], [1.602, 8.012, -2.266], [-1.602, 4.807, -2.266], [-1.602, 8.012, -2.266], [-4.807, 6.409, -1.133], [1.602, 3.205, -1.133], [1.602, 6.409, -1.133], [-1.602, 3.205, -1.133], [-1.602, 6.409, -1.133], [-1.602, 9.614, -1.133], [0.0, 9.614, 0.0], [-3.205, 6.409, 0.0], [-3.205, 9.614, 0.0], [3.205, 6.409, 0.0], [0.0, 3.205, 0.0], [0.0, 6.409, 0.0], [-3.205, 4.807, 1.133], [-3.205, 8.012, 1.133], [-3.205, 11.216, 1.133], [0.0, 1.602, 1.133], [0.0, 4.807, 1.133], [0.0, 8.012, 1.133], [1.602, 8.012, 2.266], [-1.602, 4.807, 2.266], [-1.602, 8.012, 2.266], [-1.602, 11.216, 2.266], [-4.807, 8.012, 2.266], [1.602, 4.807, 2.266], [-1.602, 3.205, 3.399], [-1.602, 6.409, 3.399], [-1.602, 9.614, 3.399], [-4.807, 6.409, 3.399], [1.602, 3.205, 3.399], [1.602, 6.409, 3.399], [3.201, 6.413, 4.532], [-0.001, 3.209, 4.537], [0.005, 6.404, 4.527], [-0.003, 9.612, 4.539], [-3.209, 6.405, 4.524], [-3.204, 9.618, 4.535], [-0.006, 1.605, 5.665], [0.003, 4.814, 5.676], [0.005, 7.993, 5.659], [-3.211, 4.816, 5.672], [-3.213, 8.0, 5.648], [-3.213, 11.23, 5.673], [-1.61, 7.964, 6.757], [-4.811, 8.03, 6.787], [-4.821, 4.837, 6.805], [-1.605, 4.809, 6.801], [1.602, 8.001, 6.809], [1.603, 4.819, 6.825], [-1.618, 9.568, 7.824], [-1.61, 3.204, 7.919], [-4.82, 6.482, 7.964], [-4.807, 9.612, 7.94], [-1.619, 6.391, 7.958], [1.609, 6.415, 7.983], [-0.051, 9.602, 8.957], [-3.167, 9.583, 9.001], [-0.014, 3.193, 9.068], [-0.012, 6.408, 9.088], [-3.217, 6.442, 9.114], [-0.002, 0.058, 9.157], [-3.644, 4.747, 10.058], [-2.763, 11.157, 10.067], [-0.062, 8.057, 10.136], [0.022, 4.765, 10.198], [-3.152, 8.084, 10.28], [-0.048, 1.717, 10.395], [-1.488, 8.249, 11.738], [-1.898, 1.94, 11.752], [-4.725, 8.046, 11.808], [2.601, 6.199, 11.852], [-2.587, 6.159, 11.961], [1.246, 4.139, 11.959], [-1.181, 4.233, 11.95], [0.042, 6.323, 12.028], [-2.823, 10.298, 12.122], [-3.549, 3.98, 12.135], [-4.834, 5.937, 12.5], [-0.848, 2.75, 13.97], [1.279, 6.999, 13.937], [-1.193, 6.94, 13.97], [-0.07, 9.02, 14.037], [0.143, 4.9, 14.016], [-3.845, 11.303, 14.035], [-5.954, 7.037, 14.046], [-2.268, 4.822, 14.054], [-2.506, 9.018, 14.076], [-3.583, 6.928, 14.095], [-4.877, 9.202, 14.106], [-4.666, 4.726, 14.217], [-4.754, 7.727, 16.133], [-2.353, 7.672, 16.131], [-0.749, 1.313, 16.083], [0.051, 7.677, 16.076], [1.39, 5.58, 16.101], [-2.618, 12.004, 16.192], [-1.026, 5.556, 16.117], [-3.425, 5.546, 16.196], [-1.266, 9.785, 16.189], [-2.079, 3.406, 16.112], [-3.651, 9.852, 16.14], [0.329, 3.438, 16.124], [1.548, 4.177, 18.164], [-2.46, 10.591, 18.222], [-0.87, 4.17, 18.169], [-3.27, 4.165, 18.227], [-1.943, 2.032, 18.195], [0.47, 2.039, 18.208], [-1.117, 8.427, 18.218], [-3.508, 8.443, 18.214], [-4.587, 6.309, 18.262], [-2.181, 6.288, 18.244], [2.612, 6.312, 18.231], [0.214, 6.293, 18.194], [1.406, 7.064, 20.279], [-5.786, 7.044, 20.297], [-0.971, 7.058, 20.276], [-3.363, 7.04, 20.3], [-2.023, 4.898, 20.293], [0.376, 4.904, 20.224], [-4.435, 4.898, 20.337], [-3.641, 11.312, 20.288], [-4.68, 9.16, 20.262], [-2.282, 9.174, 20.317], [-0.699, 2.76, 20.274], [0.102, 9.175, 20.348]]}}, {"contact_face": "(011)", "contact_strains_percent": [4.3, -5.4], "area_angstrom2": 61.6, "formula": "B54Ni49P60V24", "electron_barrier_eV": 1.13, "hole_barrier_eV": 0.81, "interface_energy_J_per_m2": 1.32, "rough_electron_barriers_at_the_semiconductors_upper_and_lower_faces_from_the_field_in_its_middle_eV": [1.2, 1.07], "k_mesh": [4, 4, 1], "largest_force_eV_per_angstrom": 0.08, "relaxation_settled": true, "thickest_mixed_layer_angstrom": 0.0, "contact_atoms": 73, "contact_atoms_over_3.6_angstrom_from_the_semiconductors": 48, "structure_from_the_learned_potential": {"lattice_angstrom": [[3.205, 6.409, 0.0], [-6.409, 6.409, 0.0], [1.691, 2.128, 35.123]], "species": ["Ni", "Ni", "Ni", "Ni", "Ni", "Ni", "Ni", "Ni", "Ni", "Ni", "Ni", "Ni", "V", "V", "V", "V", "V", "V", "Ni", "Ni", "Ni", "Ni", "Ni", "Ni", "Ni", "P", "P", "P", "P", "P", "P", "B", "B", "B", "B", "B", "B", "P", "P", "P", "P", "P", "P", "B", "B", "B", "B", "B", "B", "P", "P", "P", "P", "P", "P", "B", "B", "B", "B", "B", "B", "P", "P", "P", "P", "P", "P", "B", "B", "B", "B", "B", "B", "P", "P", "P", "P", "P", "P", "B", "B", "B", "B", "B", "B", "P", "P", "P", "P", "P", "P", "B", "B", "B", "B", "B", "B", "P", "P", "P", "P", "P", "P", "B", "B", "B", "B", "B", "B", "P", "P", "P", "P", "P", "P", "B", "B", "B", "B", "B", "B", "P", "P", "P", "P", "P", "P", "B", "B", "B", "B", "B", "B", "P", "P", "P", "P", "P", "P", "Ni", "Ni", "Ni", "Ni", "Ni", "Ni", "V", "V", "V", "V", "V", "V", "Ni", "Ni", "Ni", "Ni", "Ni", "Ni", "Ni", "Ni", "Ni", "Ni", "Ni", "Ni", "V", "V", "V", "V", "V", "V", "Ni", "Ni", "Ni", "Ni", "Ni", "Ni", "Ni", "Ni", "Ni", "Ni", "Ni", "Ni", "V", "V", "V", "V", "V", "V"], "cartesian_positions_angstrom": [[2.621, 6.299, -14.988], [-2.719, 5.225, -14.972], [0.49, 2.023, -14.976], [-0.605, 9.486, -14.955], [1.534, 4.177, -14.948], [-1.679, 7.382, -14.93], [-1.516, 3.18, -13.896], [0.582, 7.493, -13.892], [-4.726, 6.38, -13.883], [-2.625, 10.684, -13.878], [-0.503, 5.358, -13.877], [-3.706, 8.569, -13.861], [-3.474, 4.251, -12.948], [-0.252, 1.049, -12.901], [-2.526, 6.564, -12.844], [0.658, 3.356, -12.849], [1.773, 5.487, -12.793], [-1.486, 8.683, -12.647], [-0.293, 6.687, -11.795], [-4.573, 7.719, -11.761], [-1.444, 4.536, -11.75], [-3.544, 9.911, -11.75], [-1.98, 2.068, -11.724], [-5.165, 5.248, -11.7], [0.732, 4.698, -10.638], [1.703, 6.644, -10.433], [-1.579, 9.771, -10.392], [-1.698, 6.177, -10.261], [-4.804, 9.195, -10.144], [-1.616, 3.296, -10.064], [-4.794, 6.497, -10.051], [-0.015, 6.398, -9.19], [-3.162, 9.578, -9.122], [-0.052, 9.667, -9.066], [-0.027, 0.057, -9.058], [-0.002, 3.178, -9.021], [-3.196, 6.392, -9.009], [-0.02, 8.004, -8.004], [-3.235, 11.21, -7.991], [0.039, 4.825, -7.956], [-3.138, 8.014, -7.928], [-3.227, 4.804, -7.892], [-0.015, 1.602, -7.883], [-1.596, 4.808, -6.807], [1.573, 8.012, -6.806], [1.614, 4.81, -6.806], [-1.635, 11.221, -6.803], [-4.784, 8.015, -6.803], [-1.574, 8.0, -6.793], [-1.606, 3.204, -5.673], [-1.591, 6.404, -5.665], [-1.601, 9.613, -5.671], [-4.81, 6.411, -5.668], [1.608, 3.207, -5.671], [1.599, 6.41, -5.671], [3.203, 6.415, -4.533], [0.0, 3.202, -4.537], [0.004, 6.406, -4.529], [-0.001, 9.621, -4.533], [-3.203, 6.406, -4.535], [-3.202, 9.612, -4.533], [0.0, 1.602, -3.399], [0.0, 4.807, -3.399], [0.0, 8.012, -3.399], [-3.205, 4.807, -3.399], [-3.205, 8.012, -3.399], [-3.205, 11.216, -3.399], [-1.602, 11.216, -2.266], [-4.807, 8.012, -2.266], [1.602, 4.807, -2.266], [1.602, 8.012, -2.266], [-1.602, 4.807, -2.266], [-1.602, 8.012, -2.266], [-4.807, 6.409, -1.133], [1.602, 3.205, -1.133], [1.602, 6.409, -1.133], [-1.602, 3.205, -1.133], [-1.602, 6.409, -1.133], [-1.602, 9.614, -1.133], [0.0, 9.614, 0.0], [-3.205, 6.409, 0.0], [-3.205, 9.614, 0.0], [3.205, 6.409, 0.0], [0.0, 3.205, 0.0], [0.0, 6.409, 0.0], [-3.205, 4.807, 1.133], [-3.205, 8.012, 1.133], [-3.205, 11.216, 1.133], [0.0, 1.602, 1.133], [0.0, 4.807, 1.133], [0.0, 8.012, 1.133], [1.602, 8.012, 2.266], [-1.602, 4.807, 2.266], [-1.602, 8.012, 2.266], [-1.602, 11.216, 2.266], [-4.807, 8.012, 2.266], [1.602, 4.807, 2.266], [-1.602, 3.205, 3.399], [-1.602, 6.409, 3.399], [-1.602, 9.614, 3.399], [-4.807, 6.409, 3.399], [1.602, 3.205, 3.399], [1.602, 6.409, 3.399], [3.199, 6.411, 4.531], [0.006, 3.202, 4.531], [-0.001, 6.409, 4.541], [-0.006, 9.616, 4.531], [-3.199, 6.408, 4.531], [-3.206, 9.613, 4.542], [-0.002, 1.602, 5.666], [0.003, 4.796, 5.673], [-0.006, 8.021, 5.672], [-3.206, 4.807, 5.665], [-3.2, 8.0, 5.675], [-3.211, 11.226, 5.672], [-1.606, 1.629, 6.795], [-1.603, 4.776, 6.795], [-4.81, 4.834, 6.793], [-4.808, 7.979, 6.795], [1.602, 4.809, 6.824], [-1.602, 8.015, 6.824], [-4.798, 9.559, 7.916], [-1.593, 6.355, 7.916], [1.591, 6.468, 7.927], [-1.614, 9.674, 7.927], [-1.609, 3.198, 7.986], [-4.813, 6.402, 7.986], [-3.206, 9.618, 9.053], [-0.001, 6.413, 9.052], [-3.162, 6.356, 9.068], [0.043, 3.152, 9.068], [-0.052, 9.656, 9.11], [3.152, 6.452, 9.11], [-2.89, 7.984, 10.132], [0.313, 4.78, 10.132], [-3.591, 11.235, 10.167], [-0.386, 8.029, 10.167], [-3.178, 4.817, 10.336], [0.026, 1.613, 10.336], [-5.07, 5.342, 11.564], [-1.867, 2.137, 11.565], [0.146, 6.484, 11.588], [-3.058, 9.689, 11.585], [-1.283, 4.474, 11.59], [-4.488, 7.679, 11.588], [1.374, 4.546, 12.475], [-1.83, 7.751, 12.476], [-0.721, 9.833, 12.648], [2.483, 6.628, 12.648], [0.242, 2.503, 12.741], [-2.963, 5.707, 12.742], [-2.796, 10.988, 13.698], [0.407, 7.783, 13.701], [-0.669, 5.666, 13.708], [-3.872, 8.87, 13.704], [-4.959, 6.732, 13.742], [-1.755, 3.528, 13.744], [-1.594, 8.98, 14.733], [1.611, 5.777, 14.732], [-3.763, 4.726, 14.782], [-0.558, 1.522, 14.78], [-2.67, 6.88, 14.783], [0.536, 3.675, 14.781], [-0.415, 6.934, 15.868], [-2.581, 2.665, 15.876], [-3.615, 10.138, 15.858], [-1.498, 4.814, 15.873], [-5.784, 5.871, 15.874], [-4.7, 8.018, 15.869], [-2.429, 8.122, 16.92], [-1.375, 10.253, 16.919], [0.774, 4.919, 16.916], [-3.512, 5.988, 16.916], [1.83, 7.051, 16.918], [-0.308, 2.784, 16.914], [-4.477, 9.3, 18.006], [-3.414, 11.438, 18.017], [-1.279, 6.09, 18.024], [-5.56, 7.166, 18.015], [-0.21, 8.233, 18.025], [-2.357, 3.957, 18.022], [0.994, 6.197, 19.074], [-1.163, 1.933, 19.071], [-2.218, 9.402, 19.083], [-0.086, 4.057, 19.058], [-4.373, 5.135, 19.068], [-3.295, 7.26, 19.064]]}, "structure_relaxed_in_r2scan": {"lattice_angstrom": [[3.205, 6.409, 0.0], [-6.409, 6.409, 0.0], [1.738, 2.099, 35.151]], "species": ["Ni", "Ni", "Ni", "Ni", "Ni", "Ni", "Ni", "Ni", "Ni", "Ni", "Ni", "Ni", "V", "V", "V", "V", "V", "V", "Ni", "Ni", "Ni", "Ni", "Ni", "Ni", "Ni", "P", "P", "P", "P", "P", "P", "B", "B", "B", "B", "B", "B", "P", "P", "P", "P", "P", "P", "B", "B", "B", "B", "B", "B", "P", "P", "P", "P", "P", "P", "B", "B", "B", "B", "B", "B", "P", "P", "P", "P", "P", "P", "B", "B", "B", "B", "B", "B", "P", "P", "P", "P", "P", "P", "B", "B", "B", "B", "B", "B", "P", "P", "P", "P", "P", "P", "B", "B", "B", "B", "B", "B", "P", "P", "P", "P", "P", "P", "B", "B", "B", "B", "B", "B", "P", "P", "P", "P", "P", "P", "B", "B", "B", "B", "B", "B", "P", "P", "P", "P", "P", "P", "B", "B", "B", "B", "B", "B", "P", "P", "P", "P", "P", "P", "Ni", "Ni", "Ni", "Ni", "Ni", "Ni", "V", "V", "V", "V", "V", "V", "Ni", "Ni", "Ni", "Ni", "Ni", "Ni", "Ni", "Ni", "Ni", "Ni", "Ni", "Ni", "V", "V", "V", "V", "V", "V", "Ni", "Ni", "Ni", "Ni", "Ni", "Ni", "Ni", "Ni", "Ni", "Ni", "Ni", "Ni", "V", "V", "V", "V", "V", "V"], "cartesian_positions_angstrom": [[2.623, 6.297, -15.007], [-2.717, 5.21, -14.992], [0.485, 2.012, -15.002], [-0.618, 9.474, -14.985], [1.522, 4.177, -14.958], [-1.686, 7.386, -14.944], [-1.529, 3.157, -13.926], [0.59, 7.478, -13.912], [-4.727, 6.343, -13.888], [-2.624, 10.657, -13.903], [-0.512, 5.342, -13.88], [-3.739, 8.556, -13.866], [-3.473, 4.18, -12.974], [-0.204, 1.024, -12.882], [-2.523, 6.558, -12.892], [0.613, 3.351, -12.881], [1.774, 5.512, -12.822], [-1.561, 8.684, -12.564], [-0.293, 6.703, -11.825], [-4.528, 7.733, -11.71], [-1.46, 4.55, -11.72], [-3.617, 9.99, -11.798], [-1.965, 2.078, -11.736], [-5.141, 5.222, -11.699], [0.737, 4.768, -10.686], [1.77, 6.674, -10.493], [-1.603, 9.795, -10.347], [-1.689, 6.218, -10.275], [-4.798, 9.266, -10.148], [-1.617, 3.272, -10.052], [-4.777, 6.456, -10.038], [-0.028, 6.383, -9.195], [-3.175, 9.59, -9.094], [-0.06, 9.669, -9.064], [-0.023, 0.062, -9.072], [-0.002, 3.167, -9.017], [-3.179, 6.393, -9.01], [-0.017, 8.002, -8.007], [-3.242, 11.223, -7.978], [0.025, 4.818, -7.949], [-3.147, 8.01, -7.919], [-3.215, 4.807, -7.886], [-0.008, 1.594, -7.876], [-1.593, 4.806, -6.795], [1.576, 8.009, -6.808], [1.604, 4.812, -6.803], [-1.632, 11.228, -6.805], [-4.785, 8.012, -6.795], [-1.573, 7.996, -6.795], [-1.604, 3.203, -5.669], [-1.592, 6.404, -5.659], [-1.6, 9.615, -5.674], [-4.808, 6.412, -5.662], [1.607, 3.207, -5.668], [1.594, 6.411, -5.668], [3.201, 6.415, -4.534], [0.001, 3.2, -4.536], [0.002, 6.406, -4.526], [-0.0, 9.621, -4.535], [-3.203, 6.406, -4.532], [-3.202, 9.612, -4.535], [0.0, 1.602, -3.399], [0.0, 4.807, -3.399], [0.0, 8.012, -3.399], [-3.205, 4.807, -3.399], [-3.205, 8.012, -3.399], [-3.205, 11.216, -3.399], [-1.602, 11.216, -2.266], [-4.807, 8.012, -2.266], [1.602, 4.807, -2.266], [1.602, 8.012, -2.266], [-1.602, 4.807, -2.266], [-1.602, 8.012, -2.266], [-4.807, 6.409, -1.133], [1.602, 3.205, -1.133], [1.602, 6.409, -1.133], [-1.602, 3.205, -1.133], [-1.602, 6.409, -1.133], [-1.602, 9.614, -1.133], [0.0, 9.614, 0.0], [-3.205, 6.409, 0.0], [-3.205, 9.614, 0.0], [3.205, 6.409, 0.0], [0.0, 3.205, 0.0], [0.0, 6.409, 0.0], [-3.205, 4.807, 1.133], [-3.205, 8.012, 1.133], [-3.205, 11.216, 1.133], [0.0, 1.602, 1.133], [0.0, 4.807, 1.133], [0.0, 8.012, 1.133], [1.602, 8.012, 2.266], [-1.602, 4.807, 2.266], [-1.602, 8.012, 2.266], [-1.602, 11.216, 2.266], [-4.807, 8.012, 2.266], [1.602, 4.807, 2.266], [-1.602, 3.205, 3.399], [-1.602, 6.409, 3.399], [-1.602, 9.614, 3.399], [-4.807, 6.409, 3.399], [1.602, 3.205, 3.399], [1.602, 6.409, 3.399], [3.198, 6.417, 4.53], [0.006, 3.207, 4.529], [-0.002, 6.413, 4.54], [-0.006, 9.62, 4.53], [-3.199, 6.411, 4.529], [-3.207, 9.618, 4.54], [-0.004, 1.611, 5.665], [0.002, 4.802, 5.671], [-0.008, 8.028, 5.668], [-3.209, 4.814, 5.664], [-3.203, 8.006, 5.67], [-3.212, 11.233, 5.668], [-1.611, 1.638, 6.792], [-1.606, 4.786, 6.794], [-4.816, 4.844, 6.792], [-4.81, 7.99, 6.795], [1.602, 4.821, 6.815], [-1.603, 8.026, 6.814], [-4.8, 9.581, 7.904], [-1.596, 6.376, 7.903], [1.588, 6.475, 7.92], [-1.616, 9.68, 7.92], [-1.618, 3.208, 7.984], [-4.823, 6.413, 7.985], [-3.209, 9.636, 9.043], [-0.006, 6.431, 9.042], [-3.167, 6.378, 9.054], [0.036, 3.173, 9.054], [-0.061, 9.676, 9.12], [3.143, 6.472, 9.12], [-2.914, 8.003, 10.118], [0.283, 4.799, 10.118], [-3.592, 11.242, 10.183], [-0.391, 8.036, 10.181], [-3.178, 4.851, 10.311], [0.026, 1.647, 10.312], [-5.028, 5.328, 11.57], [-1.824, 2.124, 11.572], [0.168, 6.504, 11.613], [-3.034, 9.706, 11.61], [-1.305, 4.499, 11.576], [-4.507, 7.702, 11.573], [1.35, 4.495, 12.408], [-1.854, 7.7, 12.418], [-0.687, 9.753, 12.65], [2.517, 6.548, 12.643], [0.224, 2.428, 12.765], [-2.983, 5.633, 12.766], [-2.763, 10.95, 13.704], [0.44, 7.744, 13.71], [-0.654, 5.659, 13.704], [-3.857, 8.864, 13.699], [-4.93, 6.716, 13.734], [-1.725, 3.512, 13.735], [-1.585, 8.926, 14.724], [1.623, 5.725, 14.722], [-3.755, 4.678, 14.797], [-0.548, 1.476, 14.793], [-2.664, 6.85, 14.774], [0.543, 3.648, 14.769], [-0.396, 6.908, 15.877], [-2.564, 2.633, 15.869], [-3.589, 10.112, 15.864], [-1.486, 4.792, 15.864], [-5.765, 5.841, 15.87], [-4.688, 7.997, 15.858], [-2.405, 8.089, 16.931], [-1.353, 10.216, 16.94], [0.801, 4.886, 16.92], [-3.494, 5.966, 16.921], [1.855, 7.018, 16.932], [-0.291, 2.762, 16.916], [-4.444, 9.257, 18.005], [-3.39, 11.406, 18.021], [-1.244, 6.046, 18.024], [-5.536, 7.138, 18.017], [-0.184, 8.205, 18.036], [-2.328, 3.925, 18.014], [1.036, 6.157, 19.099], [-1.142, 1.907, 19.083], [-2.181, 9.358, 19.117], [-0.043, 4.016, 19.061], [-4.358, 5.107, 19.072], [-3.25, 7.218, 19.08]]}}], "notes_on_the_results": {"notes": ["in cells 1, 2, 3 and 4 the two interfaces together are rich in the semiconductor's anions, as the search could choose among a face's endings and add atoms; a real contact with fewer to draw on could have another barrier", "in 1 of its 4 cells the two crystals have mixed, so the interface isn't abrupt: the barrier there is that of the mixed layer found, and not of the contact's own crystal and face, and the interface energy includes the heat of that reaction, as far as this thin cell and short search let it go", "the search could add or remove atoms at the chemical potentials given, as if from a reservoir, and the interface energy includes what that gained; had the two crystals been their only source, with pure elements left over, the same cells would give 1.75 J/m², or less if those elements reacted in turn"]}, "run_times": ["structure search with the learned potential PET-MAD, 5 runs (158 to 197 atoms): 788 to 1,548 s each on 16 vCPUs (AMD EPYC).", "r²SCAN relaxation in our DFT code, 4 runs (158 to 197 atoms): 173 to 314 s each on 16 vCPUs (AMD EPYC, Intel Xeon).", "r²SCAN single point in our DFT code (158 atoms): 1,893 s on 16 vCPUs (Intel Xeon).", "r²SCAN single point in our DFT code, 3 runs (164 to 197 atoms): 197 to 546 s each on 16 vCPUs (AMD EPYC, Intel Xeon)."]}